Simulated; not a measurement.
{"formula": "La2PtAu", "space_group": "P2_1/m", "property": "Mössbauer parameters", "of": {"nucleus": "197Au"}, "method": {"name": "r²SCAN", "program": "dft", "known_error": "Those of linear gold(I) were 11 to 38% too small, and those of square-planar gold(III) up to 1.9 mm/s off, most of all where the measured one is near zero."}, "notes": ["Spin–orbit coupling is left out, which can move the gradients at and beside Pt and Au. In our tests it moved some heavy elements' by next to nothing, and Bi's in Bi₂Se₃ by over half.", "The line was fitted to shifts from −1.47 to +2.45 mm/s, so one outside that range may be further off."], "values": {"sites": {"Au": {"isomer_shift_mm_per_s": null, "quadrupole_splitting_mm_per_s": 2.3, "Vzz_1e21_V_per_m2": 21.0, "asymmetry": 0.44, "Vzz_axis": "along c"}}}, "structure": {"cell": {"a": 6.126, "b": 4.605, "c": 8.003, "beta": 109.94}, "sites": [["La", "2e", 0.2246, 0.25, 0.4395], ["La", "2e", 0.2336, 0.25, 0.9251], ["Pt", "2e", 0.6877, 0.25, 0.2947], ["Au", "2e", 0.6797, 0.25, 0.7936]], "relaxed_in": "r²SCAN", "starting_structure": "a calculated one from the Open Quantum Materials Database"}, "ground_state": {"method": "r²SCAN", "program": "dft", "energy_above_hull_meV_per_atom": 0, "magnetic_order": "none"}, "notes_on_the_results": {"notes": ["The parameters are for atoms at rest. Velocities are for the γ ray of 77.3 keV. The splitting has the sign of eQVzz, for the ground level's tabulated quadrupole moment Q of +547 mb (Stone, IAEA, INDC(NDS)-0833, 2021).", "At Au the isomer shift comes out as +7.55 mm/s.", "By Löwdin's projections in the DFT code, Au's d orbitals hold 9.57 electrons, and dxy + dx²−y² − (dxz + dyz)/2 − dz² is −0.01, with z along the axis of Vzz. These counts move charge from anions to cations, so they compare only between sites with like neighbours, and to about 0.03 electron. A positive imbalance makes Vzz more positive, but uneven p orbitals, which aren't counted, often outweigh it.", "The isomer shift is against a source in Pt, from the density at the nucleus by a straight line that is fitted to the measured shifts of 12 sites. It misses those by nearly a fifth of their range, so the shift isn't given as a value."]}, "run_times": {"this_property": ["r²SCAN single point with electric field gradients (8 atoms, 1,820 k-points): 3.5 min on 16 vCPUs (Intel Xeon).", "r²SCAN single point with electric field gradients on a coarser k-mesh as a check (8 atoms, 882 k-points): 2.2 min on 4 vCPUs (Intel Xeon).", "r²SCAN single point (8 atoms, 420 k-points): 18 s on 16 vCPUs (Intel Xeon).", "Together these used 70 vCPU-minutes."]}}